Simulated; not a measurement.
{"series": "Ions by the loss of Cl from HfClₙ(NH2), in the gas", "what_changes": "the number of Cl ligands, n", "about": "These values are gathered from the members' own records, and the series may have further members that aren't given here. A pair of members is compared in the methods that have both. The methods disagree on it if two put it in opposite orders, each by more than any stated margin, and it's otherwise too close to tell if one is within that margin. Signs are counted likewise. A percentage is null where the mean size is within the margin. Agreement between methods doesn't show that they're right.", "quantities": [{"quantity": "the threshold at 0 K of dissociative attachment, with the electron on what is lost, in eV", "methods_and_checks": ["A threshold is the least energy that an electron has to bring for the parts at rest, with no barrier or resonance calculated, and a negative one means that the step gives out energy. Single points in PySCF, in a triple-zeta basis with diffuse functions (quadruple zeta for CCSD(T)), on ωB97X-D3(BJ) structures, with a shared spin–orbit shift and, unless the value is vertical, zero-point energy. A member may never have been made. Each ion has the lowest form that any start reached. Other isomers weren't searched for, and may lie lower. Thresholds of attachment aren't checked against measurements."], "members": [{"member": "e⁻ + HfCl(NH2) → Hf(NH2) + Cl⁻", "ωB97M-V": 1.63, "PBE0-D3(BJ)": 1.68, "r²SCAN-D4": 1.74, "B2GP-PLYP-D3(BJ)": 1.75, "CCSD(T)": 1.71}, {"member": "e⁻ + HfCl2(NH2) → HfCl(NH2) + Cl⁻", "ωB97M-V": 1.55, "PBE0-D3(BJ)": 1.78, "r²SCAN-D4": 1.93, "B2GP-PLYP-D3(BJ)": 1.71, "CCSD(T)": 1.54}, {"member": "e⁻ + HfCl3(NH2) → HfCl2(NH2) + Cl⁻", "ωB97M-V": 1.7, "PBE0-D3(BJ)": 1.7, "r²SCAN-D4": 1.7, "B2GP-PLYP-D3(BJ)": 1.8, "CCSD(T)": 1.72}], "agreement": {"margin": 0.05, "all methods": {"on_each_member's_sign": {"agree": 3, "disagree": 0}, "on_each_pair's_order": {"agree": 0, "disagree": 2, "too_close_to_tell": 1}}, "PBE0-D3(BJ) against ωB97M-V": {"on_each_member's_sign": {"agree": 3, "disagree": 0}, "on_each_pair's_order": {"agree": 0, "disagree": 2, "too_close_to_tell": 1}, "mean_difference": 0.0933, "mean_absolute_difference_as_percent_of_the_mean_size": 5.7, "mean_absolute_difference_in_changes_between_members_as_percent_of_their_mean_size": 153.3}, "r²SCAN-D4 against ωB97M-V": {"on_each_member's_sign": {"agree": 3, "disagree": 0}, "on_each_pair's_order": {"agree": 0, "disagree": 2, "too_close_to_tell": 1}, "mean_difference": 0.163, "mean_absolute_difference_as_percent_of_the_mean_size": 10.0, "mean_absolute_difference_in_changes_between_members_as_percent_of_their_mean_size": 253.3}, "B2GP-PLYP-D3(BJ) against ωB97M-V": {"on_each_member's_sign": {"agree": 3, "disagree": 0}, "on_each_pair's_order": {"agree": 1, "disagree": 0, "too_close_to_tell": 2}, "mean_difference": 0.127, "mean_absolute_difference_as_percent_of_the_mean_size": 7.8, "mean_absolute_difference_in_changes_between_members_as_percent_of_their_mean_size": 40.0}, "CCSD(T) against ωB97M-V": {"on_each_member's_sign": {"agree": 3, "disagree": 0}, "on_each_pair's_order": {"agree": 2, "disagree": 0, "too_close_to_tell": 1}, "mean_difference": 0.03, "mean_absolute_difference_as_percent_of_the_mean_size": 2.3, "mean_absolute_difference_in_changes_between_members_as_percent_of_their_mean_size": 60.0}}}, {"quantity": "the threshold at 0 K of dissociative ionisation, in eV", "methods_and_checks": ["A threshold is the least energy that an electron has to bring for the parts at rest, with no barrier or resonance calculated, and a negative one means that the step gives out energy. Single points in PySCF, in a triple-zeta basis with diffuse functions (quadruple zeta for CCSD(T)), on ωB97X-D3(BJ) structures, with a shared spin–orbit shift and, unless the value is vertical, zero-point energy. A member may never have been made. Each ion has the lowest form that any start reached. Other isomers weren't searched for, and may lie lower. The check that follows covers only the members that are marked as within it. On 16 measured thresholds of dissociative ionisation (of halomethanes, three hydrides and three carbonyls), ωB97M-V is off by a mean of 0.25 eV (2.1%), which passes the limit of 3% that was set beforehand, as do its trends."], "members": [{"member": "e⁻ + HfCl(NH2) → Hf(NH2)⁺ + Cl + 2 e⁻", "note": "In ωB97M-V, Hf(NH2)⁺ is a mixture of spins (⟨S²⟩ is 0.18, against 0.00 for a pure singlet), and no energy is corrected for that.", "ωB97M-V": 11.46, "PBE0-D3(BJ)": 11.45, "r²SCAN-D4": 11.52, "B2GP-PLYP-D3(BJ)": 11.52, "CCSD(T)": 11.55}, {"member": "e⁻ + HfCl2(NH2) → HfCl(NH2)⁺ + Cl + 2 e⁻", "ωB97M-V": 12.13, "PBE0-D3(BJ)": 12.05, "r²SCAN-D4": 12.19, "B2GP-PLYP-D3(BJ)": 12.08, "CCSD(T)": 12.14}, {"member": "e⁻ + HfCl3(NH2) → HfCl2(NH2)⁺ + Cl + 2 e⁻", "ωB97M-V": 12.37, "PBE0-D3(BJ)": 12.3, "r²SCAN-D4": 12.38, "B2GP-PLYP-D3(BJ)": 12.38, "CCSD(T)": 12.37}], "agreement": {"margin": 0.05, "all methods": {"on_each_member's_sign": {"agree": 3, "disagree": 0}, "on_each_pair's_order": {"agree": 3, "disagree": 0}}, "PBE0-D3(BJ) against ωB97M-V": {"on_each_member's_sign": {"agree": 3, "disagree": 0}, "on_each_pair's_order": {"agree": 3, "disagree": 0}, "mean_difference": -0.0533, "mean_absolute_difference_as_percent_of_the_mean_size": 0.4, "mean_absolute_difference_in_changes_between_members_as_percent_of_their_mean_size": 7.7}, "r²SCAN-D4 against ωB97M-V": {"on_each_member's_sign": {"agree": 3, "disagree": 0}, "on_each_pair's_order": {"agree": 3, "disagree": 0}, "mean_difference": 0.0433, "mean_absolute_difference_as_percent_of_the_mean_size": 0.4, "mean_absolute_difference_in_changes_between_members_as_percent_of_their_mean_size": 5.5}, "B2GP-PLYP-D3(BJ) against ωB97M-V": {"on_each_member's_sign": {"agree": 3, "disagree": 0}, "on_each_pair's_order": {"agree": 3, "disagree": 0}, "mean_difference": 0.00667, "mean_absolute_difference_as_percent_of_the_mean_size": 0.3, "mean_absolute_difference_in_changes_between_members_as_percent_of_their_mean_size": 12.1}, "CCSD(T) against ωB97M-V": {"on_each_member's_sign": {"agree": 3, "disagree": 0}, "on_each_pair's_order": {"agree": 3, "disagree": 0}, "mean_difference": 0.0333, "mean_absolute_difference_as_percent_of_the_mean_size": 0.3, "mean_absolute_difference_in_changes_between_members_as_percent_of_their_mean_size": 9.9}}}, {"quantity": "the threshold at 0 K of dissociative attachment, with the electron on what remains, in eV", "methods_and_checks": ["A threshold is the least energy that an electron has to bring for the parts at rest, with no barrier or resonance calculated, and a negative one means that the step gives out energy. Single points in PySCF, in a triple-zeta basis with diffuse functions (quadruple zeta for CCSD(T)), on ωB97X-D3(BJ) structures, with a shared spin–orbit shift and, unless the value is vertical, zero-point energy. A member may never have been made. Each ion has the lowest form that any start reached. Other isomers weren't searched for, and may lie lower. Thresholds of attachment aren't checked against measurements."], "members": [{"member": "e⁻ + HfCl2(NH2) → HfCl(NH2)⁻ + Cl", "ωB97M-V": 4.49, "PBE0-D3(BJ)": 4.6, "r²SCAN-D4": 4.8, "B2GP-PLYP-D3(BJ)": 4.52, "CCSD(T)": 4.39}, {"member": "e⁻ + HfCl3(NH2) → HfCl2(NH2)⁻ + Cl", "ωB97M-V": 4.35, "PBE0-D3(BJ)": 4.39, "r²SCAN-D4": 4.53, "B2GP-PLYP-D3(BJ)": 4.33, "CCSD(T)": 4.15}], "agreement": {"margin": 0.05, "all methods": {"on_each_member's_sign": {"agree": 2, "disagree": 0}, "on_each_pair's_order": {"agree": 1, "disagree": 0}}, "PBE0-D3(BJ) against ωB97M-V": {"on_each_member's_sign": {"agree": 2, "disagree": 0}, "on_each_pair's_order": {"agree": 1, "disagree": 0}, "mean_difference": 0.075, "mean_absolute_difference_as_percent_of_the_mean_size": 1.7, "mean_absolute_difference_in_changes_between_members_as_percent_of_their_mean_size": 50.0}, "r²SCAN-D4 against ωB97M-V": {"on_each_member's_sign": {"agree": 2, "disagree": 0}, "on_each_pair's_order": {"agree": 1, "disagree": 0}, "mean_difference": 0.245, "mean_absolute_difference_as_percent_of_the_mean_size": 5.5, "mean_absolute_difference_in_changes_between_members_as_percent_of_their_mean_size": 92.9}, "B2GP-PLYP-D3(BJ) against ωB97M-V": {"on_each_member's_sign": {"agree": 2, "disagree": 0}, "on_each_pair's_order": {"agree": 1, "disagree": 0}, "mean_difference": 0.005, "mean_absolute_difference_as_percent_of_the_mean_size": 0.6, "mean_absolute_difference_in_changes_between_members_as_percent_of_their_mean_size": 35.7}, "CCSD(T) against ωB97M-V": {"on_each_member's_sign": {"agree": 2, "disagree": 0}, "on_each_pair's_order": {"agree": 1, "disagree": 0}, "mean_difference": -0.15, "mean_absolute_difference_as_percent_of_the_mean_size": 3.4, "mean_absolute_difference_in_changes_between_members_as_percent_of_their_mean_size": 71.4}}}]}